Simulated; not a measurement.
{"formula": "PdIn2", "space_group": "I4/mcm", "property": "relaxed structure and formation energy", "method": {"name": "r²SCAN", "program": "dft", "known_error": "On alloys and other crystals with few anions or none in our tests, it missed measured formation enthalpies by 0.05 eV per atom and volumes by 1.5% on average. Its competing phases and elements may have used any of our builds. Put on one zero, their energies agreed within 0.13 meV per atom in nine of ten, but about one magnetic run in fifty ended in another state."}, "notes": ["A learned potential took the relaxation's first steps, and DFT finished it. No distortion of lower symmetry was looked for, except any that an order of spins or orbitals brings, so the crystal may be unstable against one.", "The hull is built from a list of measured and predicted phases of these elements, in the same method. Most of those were relaxed by a learned potential and then loosely by DFT, which in a few left the potential's cell as it was.", "In our tests the cohesive energies of 22 transition metals missed by 0.4 eV per atom on average, and a compound carries its elements' errors in proportion.", "The states at the Fermi level are averaged over about 0.1 eV.", "The formation energy is relative to fcc Pd (ferromagnetic in r²SCAN, unlike the real metal; the moments lower that metal by about 10 meV per Pd atom) and tetragonal In."], "structure": {"cell": {"a": 6.568, "c": 5.702}, "sites": [["Pd", "4a", 0, 0, 0.25], ["In", "8h", 0.167, 0.667, 0]], "relaxed_in": "r²SCAN", "before_relaxation": {"source": "a calculated one from the Alexandria database", "space_group": "Fmmm", "cell": {"a": 5.792, "b": 9.213, "c": 9.494}, "sites": [["Pd", "8f", 0.25, 0.25, 0.25], ["In", "8h", 0, 0.1673, 0], ["In", "8i", 0, 0, 0.3354]]}}, "values": {"formation_energy_eV_per_atom": -0.437, "energy_above_hull_meV_per_atom": 54, "cohesive_energy_eV_per_atom": 3.4, "band_gap_eV": 0.0, "states_at_fermi_level_per_eV_per_atom": 0.38, "unenhanced_sommerfeld_coefficient_mJ_per_K2_per_mol_of_atoms": 0.9, "density_g_per_cm3": 9.07, "volume_Å3_per_atom": 20.5, "magnetic_order": "none", "dimensions_of_bonding": 3, "is_polar": false, "nearest_neighbours_Å": {"Pd–In": 2.83}, "neighbours": {"Pd": "8 In at 2.83 Å and 2 Pd at 2.85 Å", "In": "4 Pd at 2.83 Å and 11 In at 3.10 to 3.60 Å"}, "lowest_mixture_of_other_formulas": [{"formula": "Pd3In7", "space_group": "Im-3m", "share_of_atoms": 0.667, "formation_energy_eV_per_atom": -0.458, "structure_is_from": "the Materials Project"}, {"formula": "Pd2In3", "space_group": "P-3m1", "share_of_atoms": 0.333, "formation_energy_eV_per_atom": -0.556, "structure_is_from": "the Materials Project"}], "energy_above_that_mixture_meV_per_atom": 54}, "notes_on_the_results": {"notes": ["The crystal's relaxation began in space group Fmmm with 6 atoms in the primitive cell, and ended within 0.03 Å of the higher symmetry of space group I4/mcm.", "Another structure of this formula, one built by analogy with a form of PtIn₂, in space group Fm-3m, lies 44 meV per atom below the crystal. That structure has a formation energy of −0.481 eV per atom and 21.9 Å³ per atom, and is listed with 3 atoms in its primitive cell. On its own mesh of k-points, that structure's gap is zero in r²SCAN.", "The relaxed crystal is itself among the listed phases, one built by analogy with a form of PdTl₂.", "No lower state came from starting with parallel spins."]}, "run_times": {"relaxation_and_ground_state": ["The learned potential PET-MAD, first guess at the structure, which DFT may not use (6 atoms): 15 s on 4 vCPUs (AMD EPYC).", "r²SCAN single point, 5 runs (6 atoms): from 5 s (256 k-points, spin-polarised, light settings) to 20 s (9×9×9 k-mesh) on 4 vCPUs, summing to 71 s.", "r²SCAN relaxation (6 atoms, 7×7×7 k-mesh, 7 steps): 41 s on 4 vCPUs (Intel Xeon).", "r²SCAN relaxation (6 atoms, 9×9×9 k-mesh, 6 steps): 5 s on 16 vCPUs (AMD EPYC).", "r²SCAN single point with band energies (6 atoms, 7×7×7 k-mesh, bands at 163 k-points): 9 s on 4 vCPUs (AMD EPYC).", "Together these used 10 vCPU-minutes."]}}